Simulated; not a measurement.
{"formula": "KNaAuSb", "space_group": "Amm2", "property": "band gap", "method": {"name": "HSE06, without phonons or spin–orbit coupling, but for the values that name the coupling", "program": "dft", "known_error": "In our tests on 27 semiconductors to which it gave under 1 eV, HSE06 missed the measured gap by 0.2 eV on average."}, "notes": ["The change that spin–orbit coupling makes to the gap is from HSE06 made self-consistent with it.", "In our tests on 16 gaps under 4 eV, HSE06 with the coupling was 0.2 eV narrower than measured on average, and it can be 1 eV narrower in an ionic crystal.", "Coordinates of k are in the reciprocal axes of the conventional cell."], "structure": {"cell": {"a": 6.115, "b": 9.906, "c": 7.754}, "sites": [["K", "4d", 0, 0.1751, 0], ["Na", "4e", 0.5, 0.1702, 0.3344], ["Au", "4c", 0.2525, 0, 0.6562], ["Sb", "2a", 0, 0, 0.3773], ["Sb", "2b", 0.5, 0, 0.9398]], "relaxed_in": "r²SCAN+rVV10", "starting_structure": "a calculated one from the Open Quantum Materials Database"}, "values": {"band_gap_eV": 0.91, "gap_type": "indirect", "valence_top_at": "zone-boundary point k = (0, 1, 0)", "conduction_bottom_at": "Γ", "least_direct_gap_eV": 1.12, "least_direct_gap_at": "zone-boundary point k = (0, 1, 0)", "band_gap_with_spin_orbit_eV": 0.83, "least_direct_gap_with_spin_orbit_eV": 1.04}, "ground_state": {"method": "r²SCAN+rVV10", "program": "dft", "energy_above_hull_meV_per_atom": 37, "band_gap_eV": 0.71, "band_gap_with_spin_orbit_eV": 0.61, "magnetic_order": "none"}, "run_times": {"this_property": ["HSE06 single point with band energies, 2 runs (8 atoms): 13 s (3×3×3 k-mesh, bands at 1 k-point) and 36 s (105 k-points, bands at 6 k-points) on 16 vCPUs (Intel Xeon).", "HSE06+SOC single point with band energies (8 atoms, 3×3×3 k-mesh, bands at 1 k-point): 91 s on 16 vCPUs (Intel Xeon).", "Together these used 37 vCPU-minutes."]}}